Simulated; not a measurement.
{"formula": "AuInS2", "space_group": "R-3m", "property": "elastic stiffness", "method": {"name": "r²SCAN, from the stresses under strains of about 1% with the atoms relaxed, at 0 K", "program": "dft", "known_error": "In our tests of r²SCAN on semiconductors and insulators without moments, the bulk modulus was typically 6% from the measured one (167 crystals), and the shear modulus 4%, mostly too high (57)."}, "notes": ["The constants are the independent ones, in Voigt's notation, with x along a and y in the plane of a and b.", "The first three moduli are a polycrystal's, as Hill's means of Reuss's and Voigt's bounds, and they give the sound speeds and the Debye temperature. The hydrostatic bulk modulus is a single crystal's, in the limit of zero pressure. The minimum conductivity is Cahill's estimate of what vibrations alone would carry in the same solid fully disordered, at high temperature, and isn't the crystal's.", "An elastically stable crystal can still have unstable vibrations.", "The values leave out spin–orbit coupling.", "The remaining notes are on the crystal's structure and ground state.", "The gap in r²SCAN is typically 20 to 30% too narrow, by our tests."], "caution": "Some of these results are doubtful; see the notes after them.", "structure": {"cell": {"a": 3.882, "c": 21.91}, "sites": [["Au", "3a", 0, 0, 0], ["In", "3b", 0, 0, 0.5], ["S", "6c", 0, 0, 0.1042]], "relaxed_in": "r²SCAN", "starting_structure": "a calculated one from the Open Quantum Materials Database"}, "values": {"bulk_modulus_GPa": 68.6, "shear_modulus_GPa": 15.7, "young_modulus_GPa": 43.8, "poisson_ratio": 0.39, "elastically_stable": true, "elastic_constants_GPa": {"C11": 81.1, "C12": 36.7, "C13": 54.9, "C33": 251, "C44": 5.4, "C14": 6.3}, "density_g_per_cm3": 6.55, "hydrostatic_bulk_modulus_GPa": 58.8, "bulk_modulus_bounds_GPa": [58.8, 78.4], "shear_modulus_bounds_GPa": [7.0, 24.4], "universal_anisotropy_index": 13, "bulk_over_shear_modulus": 4.37, "young_moduli_along_x_y_z_GPa": [45.1, 45.1, 200], "linear_compressibilities_along_x_y_z_per_TPa": [8.33, 8.33, 0.34], "longitudinal_sound_speed_km_per_s": 3.7, "transverse_sound_speed_km_per_s": 1.55, "mean_sound_speed_km_per_s": 1.75, "debye_temperature_K": 181, "minimum_lattice_thermal_conductivity_W_per_m_K": 0.46}, "ground_state": {"method": "r²SCAN", "program": "dft", "energy_above_hull_meV_per_atom": 0, "magnetic_order": "none"}, "notes_on_the_results": {"notes": ["The crystal is so anisotropic that its polycrystal's shear modulus, and what follows from that, is only a rough guide."]}, "run_times": {"this_property": ["r²SCAN relaxation in a fixed cell for the elastic constants, 5 runs (4 atoms, 242 k-points): from 8 s (1 step) to 17 s (3 steps) on 4 vCPUs (AMD EPYC), summing to 71 s."]}}